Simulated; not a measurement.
{"formula": "LaZn2AlSi", "space_group": "Imm2", "property": "plasma frequency and Fermi velocity", "method": {"name": "r²SCAN", "program": "The DFT code and BoltzTraP2 26.3.1", "known_error": "In our tests on 28 metals, its plasma frequencies missed the measured ones by 13% in the median and were mostly too high, most of all in the magnets Fe and FeSn, at 1.7 and 2.6 times the measured."}, "notes": ["BoltzTraP2 interpolated the bands from 2325 irreducible k-points. The sums over the Fermi surface are at 300 K, without spin–orbit coupling. The plasma frequency is Drude's, unscreened. All electrons are taken to have one mean free path λ, which isn't calculated. Correlations that make electrons heavier are left out."], "structure": {"cell": {"a": 4.239, "b": 4.236, "c": 10.611}, "sites": [["La", "2a", 0, 0, 0], ["Zn", "2a", 0, 0, 0.3779], ["Zn", "2b", 0, 0.5, 0.2476], ["Al", "2b", 0, 0.5, 0.7472], ["Si", "2a", 0, 0, 0.6065]], "relaxed_in": "r²SCAN", "starting_structure": "a calculated one from the Alexandria database"}, "values": {"plasma_frequency_eV": 3.07, "rms_fermi_velocity_1e5_m_per_s": 5.41, "resistivity_times_mean_free_path_1e-16_ohm_m2": 30.2, "lowest_plasma_frequency_eV": 2.38, "highest_plasma_frequency_eV": 3.51, "resistivity_times_mean_free_path_along_best_axis_1e-16_ohm_m2": 24.2, "resistivity_times_mean_free_path_along_worst_axis_1e-16_ohm_m2": 44.6}, "ground_state": {"method": "r²SCAN", "program": "dft", "energy_above_hull_meV_per_atom": 3, "magnetic_order": "none"}, "notes_on_the_results": {"notes": ["The plasma frequency is 3.51 eV along b, 3.22 along a and 2.38 along c, with a root mean square of 3.07. On their own k-mesh, these sums have 0.24 states per eV and atom at the Fermi level.", "The resistivity times λ is 24.2 × 10⁻¹⁶ Ω m² along b, 28.1 along a and 44.6 along c, with a harmonic mean of 30.2."]}, "run_times": {"this_property": ["r²SCAN single point with band energies, 5 runs (5 atoms, 480 k-points): from 14 s (bands at 152 k-points) to 29 s (bands at 331 k-points) on 4 vCPUs (AMD EPYC), summing to 1.9 min.", "r²SCAN single point with band energies, 2 runs (5 atoms, 480 k-points): 13 s (bands at 980 k-points) and 23 s (bands at 2,325 k-points) on 16 vCPUs (AMD EPYC).", "BoltzTraP2, band interpolation and Boltzmann transport, 4 runs (5 atoms, 3 bands): from 6 s (152 irreducible k-points) to 29 s (2,325 irreducible k-points) on 4 vCPUs (AMD EPYC), summing to 48 s.", "Together these used 20 vCPU-minutes."]}}